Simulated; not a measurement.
{"material": "amorphous SiO₂/largely crystalline HfO₂ with an oxide layer of 50% Gd and 50% Y", "family": "dipole layers between amorphous silica and largely crystalline hafnia", "design": {"dopant": "Y", "codopant": "Gd", "share": 50}, "added_cations_1e14_per_cm2": {"Gd": 3.63, "Y": 3.63}, "method": "Learned potentials made this structure. NEP89 quenched the two films, and PET-MAD relaxed them, and then, with every mass set to 25 u, melted the middle of the stack at 5000 K, held it at 3200 K for 4.5 ps, cooled it to 1400 K in 9 ps and then to 100 K, and relaxed it. r²SCAN in VASP at 420 eV (PAW, Γ point, dipole correction) then relaxed it for up to 12 steps, towards 0.12 eV/Å. Atoms tagged 0 stayed where the potentials put them, and those tagged 2 moved as one body. A threshold shift is the vacuum step of a blank, which is the same stack with a layer of HfO₂, less this stack's. The learned potential is poor for open 4f shells, so it melted Y in place of Gd, and only the DFT relaxation tells the two apart. There Gd is trivalent, with its 4f electrons held in the core, so their levels are left out of the gap. Our DFT code has no PAW file of Eu, Gd or Yb with 4f in the core, so VASP calculated these cells. The undoped ones are our DFT code's.", "check_against_measurements": "This method missed its check: for six elements, differences between mean shifts were 0.32 V off, where 0.25 was allowed and predicting no change gives 0.44. That supports a large change's direction, and not its size. The other quantities are unchecked. Measured with Gd alone, in other stacks: about −0.35 V from a cap of unknown dose, though +0.11 V without the gate's silicon overlayer (Caraveo-Frescas et al., Applied Physics Letters, 2012). Measured with Y alone, in other stacks: −0.14 V for 0.1 nm of its oxide, and −0.22 V for 0.7 nm (Zheng et al., IEEE Transactions on Electron Devices, 2022).", "limits": "There is no silicon channel, gate metal or fixed charge, and the layer was put at the interface by hand. The potentials have no explicit long-range electrostatics. PET-MAD's energies favour large dipoles more than r²SCAN's do, so it probably exaggerates differences between layers. The slab's free faces can set its gap. The melt's height is fixed by an assumed volume for each oxide, which the added thickness mostly repeats.", "note": "This is one small glass. Its step scatters from glass to glass by 0.6 to 1.2 V, depending on the layer, so only the mean of many is a prediction. A state's shares are of its weight inside VASP's PAW spheres, and another division would give other shares.", "zero_of_the_shifts": "The blank only adds HfO₂ to HfO₂, which should shift nothing, yet its vacuum step lies 0.26 ± 0.05 V from that of the stack with no layer, for an unknown cause. So the zero of these shifts is unsure by about that much, and those from the blank were mostly more negative than the measured ones.", "threshold_shift_of_all_cells_V": {"mean": -0.5, "standard_error": 0.072, "cells": 128, "mean_from_the_stack_with_no_layer": -0.236}, "r2SCAN": {"vacuum_step_hafnia_less_silica_eV": 0.628, "slab_gap_eV": 3.132, "highest_filled_state_shares": {"O": 0.95, "Si": 0.0, "Hf": 0.05, "Gd": 0.0, "Y": 0.0}, "lowest_empty_state_shares": {"O": 0.56, "Si": 0.42, "Hf": 0.0, "Gd": 0.01, "Y": 0.01}, "threshold_shift_V": -1.395, "largest_force_left_eV_per_angstrom": 1.076, "dopants": {"Gd": {"effective_coordination_number": 5.02, "oxygen_bond_angstrom": 2.263, "share_of_its_oxygens_on_Si": 0.33, "share_of_its_oxygens_on_Hf": 0.61}, "Y": {"effective_coordination_number": 4.62, "oxygen_bond_angstrom": 2.232, "share_of_its_oxygens_on_Si": 0.5, "share_of_its_oxygens_on_Hf": 0.38}}, "Si_O_Si_bridges": 41, "oxygens_on_one_Si": 13, "O_O_bonds": 0}, "structure_from_the_learned_potentials": {"cell_angstrom": [10.5, 10.5, 29.0], "elements": "O Si Si O O Si Si O O Si O O O O O O Si Si O O O O O Si O O O O O Si O O Si Si Si O O O O O Si O Si O O Si O Si O O O O O O Si Si Si O Si O Si O O O O O Si Si Si O O O O O Hf O O O O O Hf O Hf O Hf O O O O Hf O O O O O Hf O Hf Hf O Hf O O Hf Hf O O O O Hf O O Hf O O Hf Hf O Hf Hf O Hf Hf O O O Hf O O O O Hf O Hf O O Hf Hf O O O O O O Gd Gd O Y Y O O O O O Gd O O O O Y O Y O Gd", "tags": "10001001011011011111001100001111101001110010110010011001110010110010011122221221212122121122222112222121121211221221121211111121211221122211111111111111111111111111", "positions_angstrom": [[2.226, 3.372, 10.44], [0.858, 0.258, 6.426], [0.683, 7.931, 6.078], [0.767, 7.976, 7.708], [7.687, 2.84, 12.69], [5.648, 7.048, 6.332], [1.409, 3.101, 6.491], [4.783, 5.772, 12.86], [6.904, 7.275, 5.28], [2.834, 2.731, 11.82], [4.479, 2.656, 11.527], [8.52, 2.298, 7.953], [7.333, 0.494, 14.127], [5.166, 0.104, 11.266], [2.857, 6.079, 7.798], [3.852, 1.542, 9.301], [2.265, 8.987, 14.875], [7.121, 2.109, 14.068], [9.045, 7.415, 11.268], [1.936, 8.933, 10.0], [10.346, 3.455, 6.233], [1.143, 9.414, 5.544], [2.484, 3.878, 12.921], [9.301, 9.061, 11.053], [4.306, 6.373, 5.677], [8.108, 4.556, 6.732], [7.948, 8.412, 7.365], [8.141, 2.042, 5.48], [7.79, 9.666, 11.303], [7.739, 2.633, 9.35], [9.107, 4.989, 11.639], [1.417, 7.755, 14.217], [5.344, 6.507, 11.598], [8.178, 8.204, 5.744], [6.234, 9.405, 10.932], [1.36, 10.481, 7.949], [1.685, 6.778, 5.55], [2.256, 1.28, 12.043], [6.244, 9.244, 9.326], [1.298, 10.28, 15.123], [8.206, 0.493, 6.034], [6.148, 6.028, 7.481], [9.043, 3.384, 12.008], [6.993, 0.261, 7.129], [0.715, 5.154, 14.549], [5.038, 1.531, 10.481], [1.627, 2.932, 8.078], [8.802, 3.104, 6.557], [9.904, 9.363, 9.562], [5.395, 8.51, 7.062], [6.852, 3.969, 8.983], [8.903, 2.741, 10.484], [4.33, 6.303, 10.188], [9.749, 0.4, 6.548], [2.838, 5.842, 6.204], [2.89, 2.843, 9.081], [8.323, 6.067, 10.702], [6.764, 5.956, 11.059], [6.639, 9.308, 7.797], [1.596, 1.596, 5.858], [1.113, 3.721, 13.928], [2.412, 4.269, 5.918], [5.543, 8.13, 11.662], [6.524, 1.679, 9.847], [9.667, 7.594, 5.555], [8.064, 9.692, 5.039], [3.861, 5.545, 8.918], [0.899, 9.18, 8.799], [7.376, 5.182, 8.049], [8.403, 5.974, 9.064], [10.381, 3.134, 12.929], [4.03, 3.998, 8.688], [4.483, 6.574, 22.15], [4.152, 8.324, 23.961], [3.004, 10.074, 23.535], [6.961, 4.824, 23.914], [5.863, 6.519, 18.151], [9.406, 8.327, 23.958], [7.004, 10.078, 21.955], [8.219, 1.256, 19.664], [0.34, 1.324, 22.428], [1.032, 8.298, 20.21], [5.597, 4.824, 22.436], [8.054, 8.26, 19.18], [3.007, 3.074, 23.532], [1.709, 4.83, 23.911], [10.342, 1.712, 16.303], [7.01, 6.568, 21.953], [3.078, 4.635, 19.573], [7.107, 10.02, 19.79], [4.48, 3.074, 22.142], [4.478, 10.077, 22.15], [9.731, 6.578, 22.145], [1.708, 1.324, 23.901], [9.405, 4.83, 23.961], [1.769, 10.196, 19.842], [3.243, 6.763, 18.319], [8.26, 6.575, 23.538], [5.595, 1.327, 22.439], [9.403, 1.32, 23.956], [8.258, 3.076, 23.543], [5.93, 10.274, 18.265], [1.755, 3.078, 21.948], [1.878, 3.005, 19.768], [1.875, 1.384, 16.469], [7.01, 3.075, 21.956], [0.442, 1.314, 20.294], [9.731, 3.078, 22.152], [0.579, 4.864, 20.34], [9.709, 1.366, 18.227], [9.724, 10.075, 22.14], [6.964, 8.324, 23.906], [9.699, 4.807, 18.698], [1.755, 10.072, 21.947], [1.759, 6.574, 21.948], [7.001, 3.09, 19.736], [6.961, 6.614, 19.852], [4.149, 1.329, 23.96], [7.788, 4.514, 16.101], [3.007, 6.574, 23.536], [0.652, 6.191, 18.127], [4.398, 1.191, 18.642], [4.53, 4.929, 18.064], [5.865, 4.656, 16.143], [0.995, 0.269, 18.05], [8.602, 5.924, 17.36], [0.346, 4.829, 22.433], [3.461, 9.782, 18.963], [1.711, 8.326, 23.905], [8.27, 4.959, 20.051], [9.239, 8.415, 15.144], [8.258, 10.074, 23.537], [6.961, 1.329, 23.915], [1.858, 6.437, 19.745], [5.804, 8.309, 20.362], [4.151, 4.82, 23.955], [0.344, 8.328, 22.43], [5.593, 8.326, 22.436], [2.922, 8.338, 16.196], [5.786, 1.344, 20.319], [5.774, 4.842, 20.248], [8.312, 3.308, 18.013], [8.739, 10.298, 17.23], [2.837, 2.465, 17.929], [4.6, 8.445, 17.728], [9.805, 6.886, 13.794], [1.86, 2.762, 14.979], [7.962, 8.145, 16.874], [5.211, 10.392, 14.931], [0.344, 3.16, 18.431], [3.056, 1.403, 20.189], [3.886, 0.599, 16.504], [5.515, 2.316, 14.252], [8.278, 5.648, 14.591], [9.413, 0.124, 15.18], [10.309, 9.427, 12.241], [5.46, 3.048, 18.382], [3.412, 9.486, 13.798], [3.39, 4.959, 16.32], [4.465, 4.27, 14.524], [6.023, 8.739, 16.006], [1.998, 9.704, 12.02], [8.04, 2.709, 15.235], [1.848, 6.395, 16.314]]}, "structure_after_r2SCAN": {"cell_angstrom": [10.5, 10.5, 29.0], "elements": "O Si Si O O Si Si O O Si O O O O O O Si Si O O O O O Si O O O O O Si O O Si Si Si O O O O O Si O Si O O Si O Si O O O O O O Si Si Si O Si O Si O O O O O Si Si Si O O O O O Hf O O O O O Hf O Hf O Hf O O O O Hf O O O O O Hf O Hf Hf O Hf O O Hf Hf O O O O Hf O O Hf O O Hf Hf O Hf Hf O Hf Hf O O O Hf O O O O Hf O Hf O O Hf Hf O O O O O O Gd Gd O Y Y O O O O O Gd O O O O Y O Y O Gd", "tags": "10001001011011011111001100001111101001110010110010011001110010110010011122221221212122121122222112222121121211221221121211111121211221122211111111111111111111111111", "positions_angstrom": [[2.669, 3.893, 10.136], [0.858, 0.258, 6.426], [0.683, 7.931, 6.078], [0.767, 7.976, 7.708], [7.63, 3.058, 12.542], [5.648, 7.048, 6.332], [1.409, 3.101, 6.491], [4.756, 5.764, 12.75], [6.904, 7.275, 5.28], [2.904, 2.989, 11.566], [4.552, 2.744, 11.425], [8.52, 2.298, 7.953], [7.272, 0.633, 13.798], [5.106, 0.14, 11.215], [2.857, 6.079, 7.798], [3.917, 1.568, 9.215], [2.298, 9.219, 14.585], [7.039, 2.246, 13.864], [9.103, 7.549, 11.14], [1.892, 8.933, 10.018], [10.346, 3.455, 6.233], [1.143, 9.414, 5.544], [2.445, 4.058, 12.672], [9.242, 9.217, 10.95], [4.306, 6.373, 5.677], [8.108, 4.556, 6.732], [7.948, 8.412, 7.365], [8.141, 2.042, 5.48], [7.702, 9.69, 11.227], [7.76, 2.651, 9.355], [9.196, 5.102, 11.478], [1.491, 8.211, 13.59], [5.334, 6.504, 11.509], [8.178, 8.204, 5.744], [6.144, 9.42, 10.901], [1.36, 10.481, 7.949], [1.685, 6.778, 5.55], [2.152, 1.586, 11.539], [6.193, 9.267, 9.297], [1.291, 10.482, 14.876], [8.206, 0.493, 6.034], [6.148, 6.028, 7.481], [9.043, 3.531, 11.931], [6.993, 0.261, 7.129], [0.866, 5.382, 14.296], [5.07, 1.562, 10.436], [1.627, 2.932, 8.078], [8.802, 3.104, 6.557], [9.872, 9.455, 9.461], [5.395, 8.51, 7.062], [6.852, 3.969, 8.983], [8.954, 2.794, 10.444], [4.398, 6.167, 10.101], [9.749, 0.4, 6.548], [2.838, 5.842, 6.204], [3.064, 2.892, 8.852], [8.366, 6.188, 10.617], [6.824, 6.088, 11.015], [6.639, 9.308, 7.797], [1.596, 1.596, 5.858], [1.142, 3.893, 13.736], [2.412, 4.269, 5.918], [5.439, 8.137, 11.574], [6.571, 1.666, 9.837], [9.667, 7.594, 5.555], [8.064, 9.692, 5.039], [3.704, 5.354, 8.961], [0.899, 9.18, 8.799], [7.376, 5.182, 8.049], [8.424, 6.016, 8.99], [10.368, 3.255, 12.852], [4.181, 3.955, 8.218], [4.202, 6.774, 21.866], [3.872, 8.524, 23.677], [2.724, 10.274, 23.251], [6.681, 5.024, 23.63], [5.636, 6.627, 17.95], [9.125, 8.527, 23.674], [6.724, 10.278, 21.671], [7.991, 1.441, 19.323], [0.06, 1.524, 22.144], [0.755, 8.506, 19.93], [5.316, 5.024, 22.152], [7.806, 8.478, 18.918], [2.726, 3.274, 23.248], [1.429, 5.03, 23.627], [10.281, 1.91, 15.986], [6.73, 6.768, 21.669], [2.774, 4.828, 19.461], [6.867, 10.23, 19.556], [4.2, 3.274, 21.858], [4.198, 10.277, 21.866], [9.451, 6.778, 21.861], [1.427, 1.524, 23.617], [9.124, 5.03, 23.677], [1.537, 10.39, 19.571], [3.012, 6.966, 18.196], [7.98, 6.775, 23.254], [5.315, 1.527, 22.155], [9.122, 1.52, 23.672], [7.978, 3.276, 23.259], [5.738, 10.5, 18.006], [1.474, 3.278, 21.664], [1.606, 3.155, 19.539], [1.77, 1.556, 16.255], [6.73, 3.275, 21.672], [0.199, 1.518, 20.004], [9.45, 3.278, 21.868], [0.281, 5.06, 20.08], [9.513, 1.574, 17.883], [9.444, 10.275, 21.856], [6.683, 8.524, 23.622], [9.478, 4.985, 18.45], [1.474, 10.272, 21.664], [1.479, 6.774, 21.664], [6.817, 3.248, 19.458], [6.737, 6.819, 19.593], [3.869, 1.529, 23.676], [7.789, 4.669, 15.784], [2.726, 6.774, 23.252], [0.445, 6.35, 17.886], [4.184, 1.367, 18.429], [4.288, 5.091, 18.149], [5.949, 4.926, 15.611], [0.815, 0.484, 17.786], [8.432, 6.11, 17.101], [0.065, 5.029, 22.15], [3.238, 9.988, 18.7], [1.431, 8.526, 23.621], [7.98, 5.122, 19.747], [9.302, 8.521, 14.933], [7.978, 10.274, 23.253], [6.68, 1.529, 23.632], [1.565, 6.65, 19.533], [5.553, 8.514, 20.054], [3.871, 5.02, 23.671], [0.064, 8.528, 22.146], [5.312, 8.526, 22.152], [2.822, 8.432, 15.886], [5.564, 1.534, 20.052], [5.486, 5.051, 19.999], [8.16, 3.472, 17.738], [8.628, 10.515, 16.873], [2.654, 2.661, 17.735], [4.48, 8.599, 17.532], [9.909, 7.06, 13.51], [1.933, 2.96, 14.778], [7.928, 8.337, 16.625], [5.212, 10.612, 14.818], [0.154, 3.369, 18.133], [2.809, 1.579, 19.954], [3.748, 0.786, 16.316], [5.435, 2.415, 14.076], [8.507, 5.653, 14.261], [9.377, 0.282, 14.805], [10.179, 9.757, 12.121], [5.289, 3.251, 18.138], [3.482, 9.84, 13.626], [3.38, 5.075, 16.3], [4.364, 4.353, 14.445], [5.983, 8.875, 15.798], [1.908, 9.929, 11.938], [7.943, 2.78, 15.066], [1.804, 6.48, 16.183]]}, "run_times": ["melt and quench of 2 cells with the learned potential PET-MAD, 64 runs (164 atoms): 1,919 to 4,267 s each on 4 vCPUs (AMD EPYC, Intel Xeon).", "r²SCAN relaxation in VASP, 128 runs (164 atoms): 941 to 3,904 s each on 16 vCPUs (AMD EPYC, Intel Xeon).", "HSE06 single point in VASP, 4 runs (164 atoms): 1,253 to 2,311 s each on 16 vCPUs (AMD EPYC, Intel Xeon)."]}